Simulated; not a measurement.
{"material": "amorphous SiO₂/largely crystalline HfO₂ with an oxide layer of Y, at 3.6×10¹⁴ cations/cm²", "family": "thinner and thicker dipole layers between amorphous silica and largely crystalline hafnia", "design": {"dopant": "Y", "codopant": null, "share": 50, "cations": 4}, "added_cations_1e14_per_cm2": {"Y": 3.63}, "method": "Learned potentials made this structure. NEP89 quenched the two films, and PET-MAD relaxed them, and then, with every mass set to 25 u, melted the middle of the stack at 5000 K, held it at 3200 K for 4.5 ps, cooled it to 1400 K in 9 ps and then to 100 K, and relaxed it. r²SCAN at 500 eV (PAW, Γ point, dipole correction) then relaxed it for up to 12 steps, towards 0.12 eV/Å. Atoms tagged 0 stayed where the potentials put them, and those tagged 2 moved as one body. The undoped stacks' and crystalline oxides' values were calculated beforehand in the DFT code, with the same PAW files. A threshold shift is the vacuum step of a blank, which is the same stack with a layer of HfO₂, less this stack's. The blank's layer has as many cations as this one. What HSE06 adds to the blank is taken from a blank with eight. No cell was tested for whether bonds still join the silica to the hafnia.", "check_against_measurements": "At this dose the method failed its check. With La, Al and Y, mean shifts from the blank were 0.165 V off, where predicting no shift gives 0.166, though the three came out in the measured order. From the stack with no layer, which wasn't the check's zero, they were 0.05 V off. The measured values were interpolated or scaled from other doses, and the other elements and quantities are unchecked at this one. Measured with Y alone, in other stacks: −0.14 V for 0.1 nm of its oxide, and −0.22 V for 0.7 nm (Zheng et al., IEEE Transactions on Electron Devices, 2022).", "limits": "There is no silicon channel, gate metal or fixed charge, and the layer was put at the interface by hand. The potentials have no explicit long-range electrostatics. PET-MAD's energies favour large dipoles more than r²SCAN's do, so it probably exaggerates differences between layers. The slab's free faces can set its gap. The melt's height is fixed by an assumed volume for each oxide, which the added thickness mostly repeats.", "note": "This is one small glass. Its step scatters from glass to glass by 0.6 to 1.2 V, depending on the layer, so only the mean of many is a prediction. A state's shares are as the DFT code divides it among the atoms, and another division would give other shares.", "zero_of_the_shifts": "The blank only adds HfO₂ to HfO₂, which should shift nothing, yet its vacuum step lies 0.21 ± 0.05 V from that of the stack with no layer, for an unknown cause. So the zero of these shifts is unsure by about that much, and those from the blank were mostly more negative than the measured ones. This layer's mean shift is negative from the blank and positive from the stack with no layer, so the calculation doesn't show which way it moves a threshold.", "threshold_shift_of_all_cells_V": {"mean": -0.165, "standard_error": 0.071, "cells": 128, "mean_from_the_stack_with_no_layer": 0.048}, "r2SCAN": {"vacuum_step_hafnia_less_silica_eV": -1.003, "slab_gap_eV": 3.983, "highest_filled_state_shares": {"O": 0.95, "Si": 0.0, "Hf": 0.03, "Y": 0.03}, "lowest_empty_state_shares": {"O": 0.45, "Si": 0.01, "Hf": 0.53, "Y": 0.02}, "threshold_shift_V": -0.609, "largest_force_left_eV_per_angstrom": 0.114, "dopants": {"Y": {"effective_coordination_number": 5.17, "oxygen_bond_angstrom": 2.259, "share_of_its_oxygens_on_Si": 0.24, "share_of_its_oxygens_on_Hf": 0.76}}, "Si_O_Si_bridges": 46, "oxygens_on_one_Si": 4, "O_O_bonds": 0}, "structure_from_the_learned_potentials": {"cell_angstrom": [10.5, 10.5, 28.0], "elements": "O O O O O O Si O O O O Si O Si O O O O O O Si Si O O O Si O O Si Si O O Si O O O Si Si O O O Si O Si O Si O O O O O Si Si Si O O Si Si O Si O Si O Si O O O Si O O O Si O Hf Hf O O Hf O Hf Hf O O Hf O O Hf O O O O O Hf Hf Hf O O O O O O Hf O Hf O O O Hf O Hf O Hf Hf Hf O O Hf O O O O O O Hf O O O O O O O O Hf O O O Hf Hf O O Hf Hf O O O Y O O O O Y Y O Y", "tags": "0111001010010010101010111001010000101100101101000110011100100100110111011222112211222222211111112221222212221112211111212111122211211221212221111111111111", "positions_angstrom": [[5.513, 0.102, 5.577], [9.24, 0.971, 9.883], [0.23, 6.097, 12.198], [6.31, 7.278, 10.511], [1.048, 9.253, 6.34], [4.401, 6.578, 8.465], [4.33, 3.583, 9.664], [0.268, 1.223, 5.536], [5.298, 0.92, 12.754], [9.171, 1.807, 7.522], [7.974, 6.078, 5.408], [5.585, 2.232, 11.931], [6.774, 4.021, 6.386], [9.333, 6.546, 8.15], [8.123, 0.05, 12.166], [2.059, 8.61, 8.654], [9.697, 8.465, 11.824], [5.366, 3.629, 8.468], [9.533, 6.688, 9.77], [2.837, 3.448, 9.028], [5.176, 7.679, 9.428], [8.251, 4.642, 6.186], [4.44, 4.869, 10.662], [8.15, 6.281, 11.941], [5.164, 3.587, 12.867], [6.03, 10.327, 8.591], [4.247, 4.987, 6.423], [6.634, 0.185, 10.03], [10.263, 1.562, 8.674], [2.497, 8.4, 10.19], [8.074, 7.434, 7.595], [4.642, 2.486, 6.169], [9.298, 1.867, 5.902], [9.106, 3.44, 5.464], [0.124, 0.449, 12.249], [2.879, 0.58, 6.076], [7.872, 0.933, 10.789], [1.73, 5.733, 11.717], [4.71, 0.629, 8.05], [7.489, 8.835, 5.481], [4.654, 2.324, 10.611], [4.408, 0.924, 6.46], [2.061, 6.922, 10.677], [1.7, 0.452, 11.911], [7.22, 0.104, 7.537], [4.495, 5.001, 12.281], [5.75, 8.758, 8.354], [9.016, 5.047, 7.576], [2.831, 7.26, 6.52], [1.979, 1.714, 10.939], [1.948, 9.582, 11.103], [1.318, 0.357, 6.456], [1.547, 7.996, 7.247], [1.668, 3.06, 10.097], [1.304, 2.151, 15.535], [1.535, 4.277, 11.1], [7.268, 7.373, 6.161], [4.265, 6.544, 6.843], [6.904, 8.195, 13.195], [5.257, 3.793, 6.855], [1.049, 0.831, 7.993], [6.722, 7.038, 12.098], [5.643, 7.14, 6.201], [7.098, 10.354, 5.926], [7.162, 2.297, 11.381], [4.094, 8.462, 10.332], [0.276, 7.023, 7.529], [9.53, 9.842, 12.672], [5.518, 6.136, 12.733], [0.295, 2.939, 9.291], [8.124, 0.929, 5.264], [9.538, 6.892, 11.405], [2.052, 4.743, 18.917], [0.417, 1.908, 22.305], [0.418, 7.163, 22.304], [5.67, 3.062, 22.727], [5.149, 8.578, 15.34], [9.419, 5.18, 15.319], [9.171, 8.313, 22.728], [9.168, 9.748, 21.2], [6.936, 2.243, 18.806], [2.225, 1.747, 18.483], [2.162, 8.311, 22.73], [7.417, 7.165, 22.309], [7.417, 0.659, 20.719], [3.916, 0.659, 20.717], [2.167, 4.498, 21.207], [5.668, 8.313, 22.736], [9.168, 5.871, 22.677], [5.766, 5.438, 16.74], [3.41, 10.424, 16.593], [0.343, 10.355, 16.602], [3.465, 8.396, 16.278], [10.179, 8.412, 15.936], [7.488, 9.317, 18.316], [9.303, 9.732, 19.108], [7.421, 3.385, 20.912], [3.917, 5.91, 20.722], [0.42, 5.902, 20.724], [10.065, 6.946, 14.682], [0.419, 3.376, 20.915], [3.917, 7.161, 22.308], [5.664, 0.621, 22.674], [2.166, 9.746, 21.199], [1.812, 8.7, 15.236], [0.417, 8.626, 20.905], [2.17, 5.869, 22.678], [5.669, 4.502, 21.203], [9.181, 4.918, 19.144], [3.863, 0.521, 18.606], [8.185, 8.921, 16.419], [5.667, 9.75, 21.204], [9.171, 4.5, 21.206], [7.353, 5.541, 18.391], [5.722, 4.511, 19.158], [8.612, 6.127, 16.871], [1.556, 3.183, 17.219], [6.793, 7.44, 18.207], [2.165, 3.058, 22.735], [7.002, 1.385, 15.132], [3.918, 3.384, 20.918], [7.49, 3.52, 17.461], [7.643, 0.788, 17.743], [4.095, 5.139, 18.003], [7.53, 5.38, 14.607], [9.166, 0.618, 22.672], [3.918, 8.633, 20.919], [0.417, 0.652, 20.72], [5.602, 9.874, 19.032], [8.96, 3.255, 15.081], [7.416, 5.912, 20.724], [9.541, 9.842, 14.293], [0.504, 0.431, 18.613], [9.168, 3.061, 22.732], [5.666, 5.871, 22.677], [3.462, 6.948, 17.543], [7.418, 1.915, 22.301], [0.35, 5.878, 18.509], [7.416, 8.633, 20.918], [2.166, 0.616, 22.671], [3.916, 1.911, 22.303], [1.912, 0.332, 15.229], [2.2, 9.808, 19.089], [0.364, 7.621, 17.647], [0.431, 4.818, 16.777], [6.387, 10.181, 14.009], [2.453, 0.475, 13.339], [3.395, 3.855, 16.746], [10.254, 2.115, 17.883], [2.995, 5.498, 12.758], [6.637, 3.556, 15.352], [6.831, 7.125, 15.656], [5.103, 2.038, 18.349], [9.05, 1.346, 16.004]]}, "structure_after_r2SCAN": {"cell_angstrom": [10.5, 10.5, 28.0], "elements": "O O O O O O Si O O O O Si O Si O O O O O O Si Si O O O Si O O Si Si O O Si O O O Si Si O O O Si O Si O Si O O O O O Si Si Si O O Si Si O Si O Si O Si O O O Si O O O Si O Hf Hf O O Hf O Hf Hf O O Hf O O Hf O O O O O Hf Hf Hf O O O O O O Hf O Hf O O O Hf O Hf O Hf Hf Hf O O Hf O O O O O O Hf O O O O O O O O Hf O O O Hf Hf O O Hf Hf O O O Y O O O O Y Y O Y", "tags": "0111001010010010101010111001010000101100101101000110011100100100110111011222112211222222211111112221222212221112211111212111122211211221212221111111111111", "positions_angstrom": [[5.513, 0.102, 5.577], [9.192, 0.982, 9.847], [0.243, 6.003, 12.1], [6.347, 7.25, 10.474], [1.048, 9.253, 6.34], [4.401, 6.578, 8.465], [4.325, 3.586, 9.65], [0.268, 1.223, 5.536], [5.163, 0.859, 12.64], [9.171, 1.807, 7.522], [7.974, 6.078, 5.408], [5.55, 2.185, 11.894], [6.774, 4.021, 6.386], [9.333, 6.546, 8.15], [8.126, -0.005, 12.143], [2.059, 8.61, 8.654], [9.684, 8.404, 11.779], [5.366, 3.629, 8.468], [9.52, 6.657, 9.755], [2.837, 3.448, 9.028], [5.196, 7.664, 9.419], [8.251, 4.642, 6.186], [4.445, 4.864, 10.646], [8.148, 6.217, 11.918], [5.138, 3.549, 12.84], [6.03, 10.327, 8.591], [4.247, 4.987, 6.423], [6.616, 0.166, 10.036], [10.263, 1.562, 8.674], [2.502, 8.263, 10.165], [8.074, 7.434, 7.595], [4.642, 2.486, 6.169], [9.298, 1.867, 5.902], [9.106, 3.44, 5.464], [0.1, 0.419, 11.979], [2.879, 0.58, 6.076], [7.858, 0.911, 10.792], [1.746, 5.616, 11.662], [4.71, 0.629, 8.05], [7.489, 8.835, 5.481], [4.646, 2.319, 10.57], [4.408, 0.924, 6.46], [2.09, 6.744, 10.55], [1.695, 0.33, 11.77], [7.22, 0.104, 7.537], [4.482, 4.976, 12.26], [5.75, 8.758, 8.354], [9.016, 5.047, 7.576], [2.831, 7.26, 6.52], [2.044, 1.531, 10.745], [1.907, 9.37, 11.133], [1.318, 0.357, 6.456], [1.547, 7.996, 7.247], [1.699, 2.964, 10.082], [0.924, 1.941, 15.348], [1.61, 4.085, 11.207], [7.268, 7.373, 6.161], [4.265, 6.544, 6.843], [6.878, 8.153, 13.16], [5.257, 3.793, 6.855], [1.049, 0.831, 7.993], [6.728, 6.992, 12.061], [5.643, 7.14, 6.201], [7.098, 10.354, 5.926], [7.139, 2.26, 11.406], [4.094, 8.385, 10.348], [0.276, 7.023, 7.529], [9.567, 9.822, 12.552], [5.488, 6.132, 12.686], [0.302, 2.93, 9.303], [8.124, 0.929, 5.264], [9.535, 6.834, 11.384], [1.817, 4.581, 18.689], [0.165, 1.803, 22.068], [0.165, 7.058, 22.066], [5.418, 2.956, 22.49], [4.868, 8.473, 15.218], [9.203, 5.096, 15.079], [8.919, 8.208, 22.491], [8.916, 9.643, 20.962], [6.7, 2.15, 18.576], [1.96, 1.666, 18.31], [1.91, 8.206, 22.492], [7.165, 7.06, 22.071], [7.164, 0.554, 20.482], [3.664, 0.554, 20.48], [1.915, 4.392, 20.969], [5.416, 8.207, 22.499], [8.916, 5.766, 22.44], [5.527, 5.28, 16.49], [3.091, 10.368, 16.381], [0.06, 10.172, 16.507], [3.21, 8.313, 16.222], [9.928, 8.254, 15.812], [7.231, 9.238, 18.059], [9.028, 9.63, 18.879], [7.168, 3.28, 20.675], [3.665, 5.805, 20.484], [0.168, 5.797, 20.487], [9.836, 6.876, 14.46], [0.167, 3.271, 20.677], [3.664, 7.056, 22.071], [5.412, 0.516, 22.436], [1.914, 9.641, 20.961], [1.601, 8.497, 15.145], [0.165, 8.521, 20.668], [1.918, 5.764, 22.441], [5.417, 4.396, 20.965], [8.934, 4.808, 18.908], [3.602, 0.471, 18.363], [7.928, 8.854, 16.124], [5.415, 9.644, 20.967], [8.919, 4.394, 20.968], [7.121, 5.44, 18.15], [5.492, 4.402, 18.922], [8.391, 6.046, 16.633], [1.298, 3.042, 16.969], [6.557, 7.342, 17.914], [1.913, 2.953, 22.498], [6.841, 1.271, 14.933], [3.666, 3.279, 20.68], [7.28, 3.42, 17.241], [7.396, 0.698, 17.51], [3.865, 4.952, 17.73], [7.328, 5.28, 14.403], [8.914, 0.513, 22.435], [3.666, 8.528, 20.682], [0.164, 0.547, 20.483], [5.334, 9.773, 18.763], [8.755, 3.168, 14.846], [7.164, 5.806, 20.487], [9.851, 9.86, 14.158], [0.267, 0.326, 18.414], [8.916, 2.955, 22.494], [5.413, 5.765, 22.439], [3.199, 6.752, 17.349], [7.166, 1.81, 22.064], [0.132, 5.722, 18.295], [7.164, 8.528, 20.68], [1.914, 0.511, 22.433], [3.664, 1.806, 22.065], [1.524, 0.113, 15.002], [1.977, 9.692, 18.844], [0.136, 7.482, 17.498], [0.195, 4.691, 16.543], [6.094, 10.066, 13.968], [2.361, 0.376, 13.228], [3.117, 3.702, 16.458], [9.996, 2.013, 17.699], [2.99, 5.47, 12.74], [6.454, 3.44, 15.118], [6.572, 7.008, 15.447], [4.87, 1.96, 18.081], [8.887, 1.286, 15.813]]}, "run_times": ["melt and quench of 2 cells with the learned potential PET-MAD, 64 runs (154 atoms): 2,004 to 4,438 s each on 4 vCPUs (AMD EPYC, Intel Xeon).", "r²SCAN relaxation, 128 runs (154 atoms): 98 to 738 s each on 16 vCPUs (AMD EPYC, Intel Xeon).", "HSE06 single point, 4 runs (154 atoms): 364 to 607 s each on 16 vCPUs (AMD EPYC)."]}